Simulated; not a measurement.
{"formula": "PtAg6", "space_group": "R-3m", "property": "Bader charges", "method": {"name": "r²SCAN, with Bader's analysis of the density", "program": "our DFT code", "known_error": "In our tests on over 100 crystals, our DFT code's and VASP's mean charges of an element differed by 0.01 e in the median, and by about 0.3 e at most, in perchlorates, where our DFT code's match a calculation with all the electrons."}, "notes": ["Sites are numbered by element in the order of the structure's list, and are given only where an element's atoms differ by 0.05 e or more.", "A Bader charge is not an oxidation state: in a salt it's usually smaller, and in an alloy it also counts how the atoms share the space.", "Our own script averages the atoms' charges, and gives any maximum of the density on a bond between two like atoms of a non-metal or metalloid to those atoms.", "Electrons between the atoms, as in an electride, count as an atom's unless the density has a maximum there.", "The values leave out spin–orbit coupling."], "values": {"mean_charges_e": {"Pt": -0.5, "Ag": 0.08}, "charges_of_unlike_sites_e": {"Ag1": 0.05, "Ag2": 0.11, "Ag3": 0.09}, "mean_basin_volumes_Å3": {"Pt": 19.9, "Ag": 16.5}}, "structure": {"cell": {"a": 4.581, "c": 19.658}, "sites": [["Pt", "3a", 0, 0, 0], ["Ag", "6c", 0, 0, 0.1415], ["Ag", "6c", 0, 0, 0.2853], ["Ag", "6c", 0, 0, 0.4272]], "relaxed_in": "r²SCAN", "starting_structure": "a calculated one from the Alexandria database"}, "ground_state": {"method": "r²SCAN", "program": "our DFT code", "energy_above_hull_meV_per_atom": 49, "magnetic_order": "none"}, "run_times": {"this_property": ["Our DFT code, r²SCAN single point with Bader charges (7 atoms, 864 k-points): 15 s on 4 vCPUs (AMD EPYC)."]}}